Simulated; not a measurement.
{"step": "CH2NH2* → CH2NH* + H*", "face": "RhAl(110)", "about": "Part of a network of reactions for the thermal atomic layer deposition of RhAl on itself. The slab was cut from the crystal at rev-vdW-DF2's lattice (a = 2.990 Å), and is 6.4 Å thick, with its lowest 50% of atoms held and Al and Rh outermost. In rev-vdW-DF2 it had the lowest surface energy of 8 endings of 5 low-index faces that aren't polar, each in its smallest cell, at chemical potentials midway between those of the film's equilibria with its two neighbouring solids. In rev-vdW-DF2's tests of this slab with Cl, CO and an adatom, a finer k-mesh than the energies' moved an energy of adsorption by up to 0.04 eV (2.3%), a wider cell (where the site was the same) by 0.009 eV (0.5%), and more held layers by 0.06 eV (3.7%), where the percentages are of those energies' mean size.", "method": "Plane-wave PAW DFT in our DFT code. rev-vdW-DF2 made the structures and vibrations, from starts that learned potentials proposed, and r²SCAN+rVV10, optB88-vdW and RPBE are single points on those structures. optB88-vdW is close kin to rev-vdW-DF2, so their agreement shows little, and RPBE has no dispersion, so it binds large fragments too weakly. A star marks what is adsorbed. Each fragment is alone in its cell on a clean face, where a film that grows is crowded and rough. Energies are electronic, with no zero-point energy unless they say so. The slab is Al32Rh32, with its lowest 32 atoms held, in a cell of 1.01 nm² by 22.5 Å, with a dipole correction. Its k-mesh is 2×2 shifted for structures and 3×3 for energies, which are extrapolated from a Gaussian smearing of 0.2 eV. Each energy had a search for lower electronic states. rev-vdW-DF2's also tested for a magnet, and the other methods have spin only where it found one. Wavenumbers are with the slab held still, so by the reduced mass the stretch of a bond to one of its atoms is too low, by up to about half where that atom is much the lighter. Reactants and products are each at their lowest found, and apart, from runs that aren't among those timed here. Atoms count as bonded within 1.22 times the sum of their covalent radii plus 0.1 Å, and hollows of different stacking aren't told apart.", "search": "The learned potential PET-MAD began 18 scans and 40 guesses with the bonds half made, and refined the lowest, which it also tried at 24 other places. Another learned potential climbed from 32 copies of the lowest tops. DFT tried 4 of the lowest paths, and a lower one may exist. Moves between sites and conformers are taken to be faster than the step. One calculator jumped between all these structures, which is the likely cause of any warning on its trajectory's energy.", "known_errors": ["Against 15 barriers of small molecules on Ru, Rh, Ir and NiAl, derived from measurements (three are those of functionals that match molecular beams, one of them RPBE), the mean absolute error was 0.41 eV (46% of the mean size) in rev-vdW-DF2, 0.50 (55%) in r²SCAN+rVV10, 0.35 (39%) in optB88-vdW and 0.16 (18%) in RPBE. On average rev-vdW-DF2 put the 7 from the gas 0.56 eV (77%) too low, the 5 splittings on the surface 0.29 eV (31%) too low and the 3 recombinations 0.28 eV (22%) too high. In rev-vdW-DF2, 29 differences between them of over 0.2 eV (0.87 on average) were 58% off, and 86% had the right sign. So rev-vdW-DF2 missed our pass mark (0.2 eV and 25%, with differences under 50% off and 85% right in sign). RPBE met it. Trends between faces are barely tested. No measured case had a halogen, a precursor or a large ligand, or was on Mo or a silicide.", "A random 162 steps were searched again on PET-MAD alone, about three times as hard and from another seed. In rev-vdW-DF2 its top was over 0.1 eV lower (about 14% of a typical barrier) in 24, and that much higher in 11. Only 10 of the lower ones were converged saddles that lead to the products, and those were at most 0.5 eV lower.", "As a test of the program alone, VASP made r²SCAN+rVV10 single points on the same structures for 1099 steps of smaller fragments without spin. Its barriers differed from our DFT code's by a mean 0.004 eV (0.6% of their mean size), and by at most 0.03."], "outcome": "The top is a saddle that was converged on DFT's forces, with a negative curvature along its mode. DFT relaxations from its two sides gave the structures before and after it. Those could stop at 0.05 eV/Å, so either may be a shelf and no true minimum.", "top_above_the_reactants_eV": {"rev-vdW-DF2": 0.97, "r²SCAN+rVV10": 1.02, "optB88-vdW": 1.01, "RPBE": 1.07, "range": "0.10 eV, 10% of their mean size (0.05 eV without RPBE)"}, "reaction_energy_eV": {"rev-vdW-DF2": -0.09, "r²SCAN+rVV10": -0.13, "optB88-vdW": -0.04, "RPBE": 0.12, "range": "0.25 eV, of values near zero (0.09 eV without RPBE)", "signs": "differ, but only by RPBE's"}, "rates": {"about": "By transition-state theory, at kT/h over the highest in free energy of the top and the two sides, with no tunnelling, diffusion or count of equivalent paths. Where two fragments meet, a constant is per site, and is to be multiplied by both coverages. The adsorbate's atoms vibrate harmonically on a rigid slab, with imaginary modes and those under 50 cm⁻¹ raised to that, which understates the entropy of what is loosely bound.", "°C": [200, 300, 400], "forward": {"rev-vdW-DF2_zero_point_change_to_the_top_eV": -0.24, "rev-vdW-DF2_prefactor_over_the_top_at_300_°C_per_s": "4.1e+12", "log10_rate_constant_per_s": {"rev-vdW-DF2": [4.7, 6.2, 7.2], "r²SCAN+rVV10": [4.2, 5.7, 6.8], "optB88-vdW": [4.3, 5.8, 6.9], "RPBE": [3.7, 5.3, 6.5], "range": [1.0, 0.9, 0.7], "range_without_RPBE": [0.5, 0.5, 0.4]}}, "backward": {"rev-vdW-DF2_zero_point_change_to_the_top_eV": -0.05, "rev-vdW-DF2_prefactor_over_the_top_at_300_°C_per_s": "1.6e+13", "log10_rate_constant_per_s": {"rev-vdW-DF2": [2.4, 4.3, 5.7], "r²SCAN+rVV10": [1.4, 3.5, 5.0], "optB88-vdW": [2.5, 4.4, 5.8], "RPBE": [3.5, 5.3, 6.5], "range": [2.1, 1.8, 1.5], "range_without_RPBE": [1.1, 0.9, 0.8]}}}, "in_rev-vdW-DF2": {"apart": {"CH2NH2*": "C to 1 Rh; N to 1 Al", "CH2NH*": "C to 1 Rh; N to 1 Al and 1 Rh", "H*": "H to 1 Al and 2 Rh"}, "along_the_path": {"before": {"eV_against_the_top_on_the_structures_mesh": -0.98, "parting_N4–H6_Å": 1.03, "bonded": "C to 1 Rh; N to 1 Al"}, "top": {"eV_against_the_top_on_the_structures_mesh": 0.0, "parting_N4–H6_Å": 1.56, "bonded": "C to 1 Rh; N to 1 Al; H to 1 Rh"}, "after": {"eV_against_the_top_on_the_structures_mesh": -0.49, "parting_N4–H6_Å": 3.15, "bonded": "C to 1 Rh; N to 1 Al; H to 1 Al and 2 Rh"}}, "at_the_top": {"bonds_to_the_slab_Å": {"C1–Rh(s)": [2.2], "N4–Al(s)": [1.92], "H6–Rh(s)": [1.76]}, "own_bonds_Å": {"C1–H2": 1.11, "C1–H3": 1.1, "C1–N4": 1.43, "N4–H5": 1.02}, "bader_charge_e": -0.72, "bader_charges_e": {"C1": 0.16, "H2": 0.04, "H3": 0.01, "N4": -1.25, "H5": 0.37, "H6": -0.04}, "work_function_eV": {"clean": 5.05, "with_it": 4.54}, "d_band_centre_of_the_bonded_atoms_when_clean_eV": -1.61, "largest_move_of_a_slab_atom_Å": 0.22, "wavenumbers_cm-1": "778i 141 210 259 374 440 508 628 860 944 1050 1074 1122 1221 1401 2876 2970 3390", "structure_Å": "C1 0.00 0.00 1.93; H2 -1.08 0.05 2.19; H3 0.57 0.72 2.54; N4 0.51 -1.33 1.94; H5 0.90 -1.70 2.81; H6 1.86 -1.33 1.16; Rh(s) -0.64 0.56 -0.10; Al(s) 0.16 -2.03 0.19; Rh(s) 2.82 -1.91 -0.19"}}, "run_times": ["a search for a fragment's poses with the learned potential PET-MAD (70 atoms): 101 s on 16 vCPUs (AMD EPYC).", "a search for a step's saddles with the learned potential PET-MAD (70 atoms): 576 s on 16 vCPUs (AMD EPYC).", "rev-vdW-DF2 search for a saddle and its ends in our DFT code, with the learned potential PET-MAD choosing the steps, 2 runs (70 atoms): 293 to 436 s each on 16 vCPUs (AMD EPYC).", "rev-vdW-DF2 relaxation of a slab in our DFT code (64 atoms): 21 s on 16 vCPUs (AMD EPYC).", "rev-vdW-DF2 single point on a slab in our DFT code, with a search for lower electronic states, 3 runs (64 to 70 atoms): 12 to 202 s each on 16 vCPUs (AMD EPYC, Intel Xeon).", "r²SCAN+rVV10 single point on a slab in our DFT code, with a search for lower electronic states, 2 runs (64 to 70 atoms): 55 to 82 s each on 16 vCPUs (AMD EPYC).", "optB88-vdW single point on a slab in our DFT code, with a search for lower electronic states, 2 runs (64 to 70 atoms): 19 to 37 s each on 16 vCPUs (AMD EPYC).", "RPBE single point on a slab in our DFT code, with a search for lower electronic states, 2 runs (64 to 70 atoms): 16 to 30 s each on 16 vCPUs (AMD EPYC, Intel Xeon).", "searches for saddles and their ends with a learned potential, and not DFT (70 atoms): 17 s on one shared H100.", "rev-vdW-DF2 force constants of an adsorbate by finite differences in our DFT code (70 atoms): 276 s on 16 vCPUs (AMD EPYC)."]}